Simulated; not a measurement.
{"formula": "Li3Nb4O12", "space_group": "P1", "property": "dielectric response", "method": {"name": "r²SCAN finite displacements for the vibrations and the Born charges, by forces and Berry phases, and HSE06 perturbation theory for the electronic permittivity, at 0 K, in its magnetic order", "program": "dft", "known_error": "In our tests of this method on magnetic insulators in which HSE06 gave a value, most of them with a U, the electronic permittivity was typically 5% from the measured one (12 crystals, whose mean errors reached 10%), and the static one typically 7% (15, many measured at room temperature, whose mean errors reached 21%)."}, "notes": ["Perturbation theory here doesn't take r²SCAN with spin, so the electronic permittivity is HSE06's, on the same structure.", "The indices and the reflectance, at normal incidence, hold well below the gap and above the vibrations, and the polarisability is by Clausius and Mossotti's relation. A single permittivity is a mean over directions, and the single index and the reflectance follow from the mean electronic permittivity. The principal indices are listed lowest first, and the birefringence is their spread.", "Tensors have x along a and y in the plane of a and b, and a Born tensor is that of the atom at its site's listed position, with a row for each direction of the field. An element's sites are numbered in the structure's order.", "The listed frequencies are harmonic, at Γ and transverse, with each degenerate set given once. Stability away from Γ wasn't calculated.", "The static permittivity is for a cell that keeps its shape, so it leaves out any part from a piezoelectric strain.", "The remaining notes are on the crystal's structure and ground state.", "Where the moments lie on non-metals, the gap in r²SCAN can be far narrower than a hybrid functional's.", "r²SCAN can choose the wrong magnetic order, or give one to a crystal that really has none."], "caution": "Some of these results are doubtful; see the notes after them.", "values": {"static_permittivity": 39.2, "electronic_permittivity": 4.76, "ionic_permittivity": 34.4, "refractive_index": 2.18, "principal_refractive_indices": [2.14, 2.151, 2.25], "birefringence": 0.11, "reflectance_below_the_gap": 0.138, "electronic_polarisability_Å3_per_formula_unit": 28.6, "static_permittivity_tensor": [[47.9, 5.0, 0.8], [5.0, 40.2, 7.5], [0.8, 7.5, 29.5]], "electronic_permittivity_tensor": [[4.92, 0.16, 0.13], [0.16, 4.68, 0.09], [0.13, 0.09, 4.67]], "born_charges_e": [{"site": "Li1", "mean": 1.14, "tensor": [[1.17, -0.16, 0.02], [0.23, 1.18, 0.01], [-0.05, -0.06, 1.08]]}, {"site": "Li2", "mean": 1.14, "tensor": [[1.19, 0.22, -0.01], [-0.25, 1.22, 0.01], [0.04, 0, 1.03]]}, {"site": "Li3", "mean": 1.1, "tensor": [[1.06, 0.13, -0.02], [-0.25, 1.27, -0.04], [0.06, -0.04, 0.95]]}, {"site": "Nb1", "mean": 6.7, "tensor": [[7.55, -0.27, -0.07], [2.2, 5.95, 0.14], [0.24, 0.16, 6.59]]}, {"site": "Nb2", "mean": 7.42, "tensor": [[7.43, 1.73, 0.14], [-1.52, 7.48, 0.33], [-0.23, 0.47, 7.36]]}, {"site": "Nb3", "mean": 7.55, "tensor": [[7.77, -1.8, 0.32], [1.75, 7.54, 0.25], [0.18, 0.21, 7.34]]}, {"site": "Nb4", "mean": 6.63, "tensor": [[5.94, 1.41, 0.37], [-1.28, 7.16, -0.02], [0.48, 0.03, 6.78]]}, {"site": "O1", "mean": -2.53, "tensor": [[-1.38, -0.68, 0.62], [-0.37, -3.47, 1.82], [0.22, 1.89, -2.75]]}, {"site": "O2", "mean": -2.64, "tensor": [[-1.58, 0.26, -0.26], [0.36, -3.98, 1.8], [-0.22, 1.62, -2.36]]}, {"site": "O3", "mean": -2.69, "tensor": [[-3.6, 0.94, 1.81], [1.05, -1.93, -0.95], [1.7, -0.86, -2.55]]}, {"site": "O4", "mean": -2.85, "tensor": [[-3.27, -1.09, -1.49], [-1.11, -2.49, -1.07], [-1.5, -1.27, -2.79]]}, {"site": "O5", "mean": -2.93, "tensor": [[-3.88, -1.0, -1.86], [-1.07, -2.06, -0.94], [-1.71, -0.89, -2.83]]}, {"site": "O6", "mean": -1.11, "tensor": [[-1.15, 0.67, 0.89], [0.64, -1.02, -0.37], [0.84, -0.44, -1.16]]}, {"site": "O7", "mean": -2.77, "tensor": [[-1.67, -0.09, 0.05], [-0.27, -3.99, 1.77], [0.16, 1.74, -2.64]]}, {"site": "O8", "mean": -2.69, "tensor": [[-1.55, 0.3, -0.27], [0.42, -3.99, 1.85], [-0.17, 1.8, -2.52]]}, {"site": "O9", "mean": -2.82, "tensor": [[-3.62, 0.92, 1.83], [1.02, -1.95, -0.97], [1.79, -1.03, -2.89]]}, {"site": "O10", "mean": -2.78, "tensor": [[-3.26, -1.35, -1.87], [-1.19, -2.43, -1.11], [-1.71, -1.0, -2.65]]}, {"site": "O11", "mean": -2.94, "tensor": [[-3.87, -1.29, -1.78], [-1.5, -2.03, -1.38], [-1.82, -1.15, -2.93]]}, {"site": "O12", "mean": -2.94, "tensor": [[-3.28, 1.15, 1.59], [1.12, -2.48, -1.15], [1.7, -1.17, -3.06]]}], "infrared_active_frequencies_cm-1": [111, 124, 131, 144, 146, 153, 173, 184, 195, 201, 219, 221, 222, 232, 244, 250, 257, 260, 267, 272, 282, 297, 303, 317, 325, 340, 344, 349, 352, 355, 366, 370, 376, 378, 395, 403, 410, 418, 434, 436, 446, 461, 488, 552, 561, 589, 604, 625, 642, 655, 678, 871, 877, 909], "permittivity_that_each_adds": [2.46, 0.86, 4.06, 3.78, 2.12, 1.31, 0.68, 0.46, 2.88, 1.29, 2.04, 0.66, 0.24, 0.86, 0.77, 1.07, 0.38, 0.19, 1.33, 0.22, 0.23, 0.11, 1.02, 0.06, 0.12, 0.22, 0.05, 0.12, 0.39, 0.18, 0.02, 0.11, 0.21, 0.09, 0.13, 0.04, 0.1, 0.01, 0.11, 0.03, 0.01, 0.01, 0.22, 1.23, 0.59, 0.07, 0.48, 0.17, 0.2, 0.25, 0.18, 0.0, 0.0, 0.01], "other_optical_frequencies_cm-1": [], "highest_polar_longitudinal_frequency_cm-1": 918}, "structure": {"cell": {"a": 5.143, "b": 5.173, "c": 9.713, "alpha": 75.17, "beta": 75.68, "gamma": 60.61}, "sites": [["Li", "1a", 0, 0, 0], ["Li", "1a", 0.2585, 0.2605, 0.241], ["Li", "1a", 0.7341, 0.7716, 0.742], ["Nb", "1a", 0.0667, 0.1507, 0.6737], ["Nb", "1a", 0.34, 0.3749, 0.9183], ["Nb", "1a", 0.6149, 0.6181, 0.1674], ["Nb", "1a", 0.8779, 0.8717, 0.404], ["O", "1a", 0.0701, 0.4904, 0.5645], ["O", "1a", 0.0905, 0.7402, 0.8201], ["O", "1a", 0.2408, 0.8651, 0.3079], ["O", "1a", 0.3357, 0.1062, 0.8184], ["O", "1a", 0.3515, 0.5953, 0.0679], ["O", "1a", 0.4883, 0.8896, 0.5726], ["O", "1a", 0.6011, 0.9837, 0.0634], ["O", "1a", 0.6084, 0.2311, 0.3081], ["O", "1a", 0.7255, 0.3588, 0.8178], ["O", "1a", 0.8617, 0.6032, 0.3104], ["O", "1a", 0.8645, 0.0647, 0.5706], ["O", "1a", 0.9879, 0.3522, 0.066]], "relaxed_in": "r²SCAN", "starting_structure": "a calculated one from the Alexandria database"}, "ground_state": {"method": "r²SCAN", "program": "dft", "energy_above_hull_meV_per_atom": 87, "magnetic_order": "antiferromagnetic", "kind_of_order_is_decided_in_this_method": false}, "notes_on_the_results": {"notes": ["Of the 34.4 that the ions add to the mean permittivity, 4.06 comes from the vibration at 131 cm⁻¹ (kinetic energy 60% O and 35% Nb), 3.78 from that at 144 cm⁻¹ (51% O and 45% Nb) and 2.88 from that at 195 cm⁻¹ (55% O and 37% Nb). The lowest vibration that adds 0.1 or more is at 111 cm⁻¹ (55% Nb and 41% O), and adds 2.46. The polar vibrations' mean frequency, weighted by what each adds and taken over inverse squares, is 173 cm⁻¹.", "The lowest optical vibration's kinetic energy is 55% Nb and 41% O, and the highest one's 97% O.", "Where the gap without exact exchange is narrow or closed, as it is here, HSE06's electronic permittivity can be far off.", "A comparison in PBEsol, on the crystal relaxed again, gave no result. In PBEsol the crystal has no gap, so it screens a steady field completely. That relaxation, and any run in PBEsol with phonons or Berry phases, count in this record's times, but not in its values.", "The remaining notes are on the crystal's structure and ground state.", "The crystal's relaxation began in space group R3 with 19 atoms in the primitive cell, and didn't keep that symmetry.", "Against the structure on which the magnetic orders were first compared, the lowest one's relaxation strains the crystal by up to 1.3% and shifts atoms by up to 0.19 Å."]}, "run_times": {"this_property": ["r²SCAN finite-difference Γ-point phonons with their ground state (38 atoms, 60 k-points, spin-polarised): 1.7 h on 16 vCPUs (AMD EPYC).", "r²SCAN single point with Berry-phase polarisation, 115 runs (38 atoms, 112 k-points, spin-polarised): 63 s to 4.4 min each on 16 vCPUs, summing to 3.3 h.", "HSE06 single point (38 atoms, 24 k-points, spin-polarised): 3.0 min on 16 vCPUs (AMD EPYC).", "HSE06 DFPT permittivity and Born charges with their ground state (38 atoms, 24 k-points, further k-points of its own for the field's response, spin-polarised): 14 min on 32 vCPUs (AMD EPYC).", "PBEsol single point, 2 runs (38 atoms, spin-polarised): 16 s (24 k-points) and 2.1 min (240 k-points) on 16 vCPUs (AMD EPYC).", "PBEsol relaxation, 3 runs (38 atoms, spin-polarised): from 71 s (96 k-points, 6 steps) to 2.4 min (54 k-points, 13 steps) on 16 vCPUs (AMD EPYC), summing to 5.9 min.", "PBEsol single point with band energies (38 atoms, 240 k-points, bands at 319 k-points, spin-polarised): 5.0 min on 16 vCPUs (AMD EPYC).", "Together these used 92 vCPU-hours."]}}